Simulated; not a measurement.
{"formula": "KAlH4P4O14", "space_group": "P-1", "property": "infrared spectrum", "method": {"name": "r²SCAN+rVV10, from the harmonic vibrations at Γ and the Born charges, with the response to a field in r²SCAN", "program": "dft", "known_error": "In our tests of r²SCAN on 200 measured infrared and Raman lines of 41 crystals, half of the frequencies were within 1.6% and nine in ten within 7%, soft ones worst, but no intensity was compared with a measurement."}, "notes": ["By symmetry, the optical modes are 33Ag, seen in Raman spectra alone; and 36Au, seen in infrared spectra alone.", "Only a few kinds of bond are examined in naming a mode's motion, so it may also stretch others.", "The lines are at their harmonic, transverse frequencies. Stability away from Γ wasn't calculated. Intensities are areas, averaged over directions and for a mole of the formula as it's written. A relative one has the largest as 100, and is null where symmetry forbids the line. Only the main shares of the kinetic energy are given.", "The remaining notes are on the crystal's structure and ground state.", "The gap in r²SCAN+rVV10 is typically 20 to 30% too narrow, by our tests."], "caution": "Some of these results are doubtful; see the notes after them.", "values": {"infrared_active_lines": 36, "strongest_line_cm-1": 2701, "its_intensity_km_per_mol": 7577, "total_intensity_km_per_mol": 28979, "highest_polar_longitudinal_frequency_cm-1": 3038, "lines": [{"frequency_cm-1": 76, "symmetry": "Ag", "relative_intensity": null, "raman_active": true, "kinetic_energy": "O 87%", "motion": "bends H₂P₂O₇ groups"}, {"frequency_cm-1": 81, "symmetry": "Au", "relative_intensity": 0, "raman_active": false, "kinetic_energy": "K 60%, O 32%"}, {"frequency_cm-1": 98, "symmetry": "Au", "relative_intensity": 0, "raman_active": false, "kinetic_energy": "O 52%, K 39%"}, {"frequency_cm-1": 98, "symmetry": "Ag", "relative_intensity": null, "raman_active": true, "kinetic_energy": "O 77%, P 22%"}, {"frequency_cm-1": 117, "symmetry": "Au", "relative_intensity": 0, "raman_active": false, "kinetic_energy": "K 71%, O 23%"}, {"frequency_cm-1": 156, "symmetry": "Ag", "relative_intensity": null, "raman_active": true, "kinetic_energy": "O 75%, P 24%", "motion": "shifts H₂P₂O₇ groups"}, {"frequency_cm-1": 157, "symmetry": "Au", "relative_intensity": 0, "raman_active": false, "kinetic_energy": "O 59%, K 34%"}, {"frequency_cm-1": 177, "symmetry": "Ag", "relative_intensity": null, "raman_active": true, "kinetic_energy": "O 78%, P 20%", "motion": "turns H₂P₂O₇ groups"}, {"frequency_cm-1": 178, "symmetry": "Au", "relative_intensity": 0, "raman_active": false, "kinetic_energy": "K 55%, O 34%"}, {"frequency_cm-1": 184, "symmetry": "Ag", "relative_intensity": null, "raman_active": true, "kinetic_energy": "O 79%, P 21%"}, {"frequency_cm-1": 209, "symmetry": "Au", "relative_intensity": 0, "raman_active": false, "kinetic_energy": "O 69%, P 21%", "motion": "turns H₂P₂O₇ groups"}, {"frequency_cm-1": 229, "symmetry": "Ag", "relative_intensity": null, "raman_active": true, "kinetic_energy": "O 66%, P 32%"}, {"frequency_cm-1": 244, "symmetry": "Ag", "relative_intensity": null, "raman_active": true, "kinetic_energy": "O 81%, P 17%", "motion": "bends H₂P₂O₇ groups"}, {"frequency_cm-1": 246, "symmetry": "Au", "relative_intensity": 2, "raman_active": false, "kinetic_energy": "O 89%", "motion": "turns H₂P₂O₇ groups"}, {"frequency_cm-1": 252, "symmetry": "Au", "relative_intensity": 3, "raman_active": false, "kinetic_energy": "O 83%", "motion": "bends H₂P₂O₇ groups"}, {"frequency_cm-1": 266, "symmetry": "Ag", "relative_intensity": null, "raman_active": true, "kinetic_energy": "O 83%, P 16%", "motion": "bends H₂P₂O₇ groups"}, {"frequency_cm-1": 286, "symmetry": "Au", "relative_intensity": 0, "raman_active": false, "kinetic_energy": "O 81%", "motion": "bends H₂P₂O₇ groups"}, {"frequency_cm-1": 293, "symmetry": "Ag", "relative_intensity": null, "raman_active": true, "kinetic_energy": "O 95%", "motion": "bends H₂P₂O₇ groups"}, {"frequency_cm-1": 301, "symmetry": "Ag", "relative_intensity": null, "raman_active": true, "kinetic_energy": "O 93%", "motion": "bends H₂P₂O₇ groups"}, {"frequency_cm-1": 303, "symmetry": "Au", "relative_intensity": 0, "raman_active": false, "kinetic_energy": "O 89%", "motion": "bends H₂P₂O₇ groups"}, {"frequency_cm-1": 326, "symmetry": "Au", "relative_intensity": 0, "raman_active": false, "kinetic_energy": "O 79%", "motion": "bends H₂P₂O₇ groups"}, {"frequency_cm-1": 332, "symmetry": "Au", "relative_intensity": 0, "raman_active": false, "kinetic_energy": "O 72%, Al 19%", "motion": "bends H₂P₂O₇ groups"}, {"frequency_cm-1": 356, "symmetry": "Ag", "relative_intensity": null, "raman_active": true, "kinetic_energy": "O 74%, P 24%", "motion": "bends H₂P₂O₇ groups"}, {"frequency_cm-1": 360, "symmetry": "Ag", "relative_intensity": null, "raman_active": true, "kinetic_energy": "O 83%, P 16%", "motion": "bends H₂P₂O₇ groups"}, {"frequency_cm-1": 377, "symmetry": "Au", "relative_intensity": 4, "raman_active": false, "kinetic_energy": "Al 48%, O 36%"}, {"frequency_cm-1": 389, "symmetry": "Au", "relative_intensity": 0, "raman_active": false, "kinetic_energy": "O 71%, Al 17%", "motion": "bends H₂P₂O₇ groups"}, {"frequency_cm-1": 398, "symmetry": "Au", "relative_intensity": 3, "raman_active": false, "kinetic_energy": "O 63%, Al 30%", "motion": "bends H₂P₂O₇ groups"}, {"frequency_cm-1": 417, "symmetry": "Ag", "relative_intensity": null, "raman_active": true, "kinetic_energy": "O 98%", "motion": "bends H₂P₂O₇ groups"}, {"frequency_cm-1": 470, "symmetry": "Au", "relative_intensity": 11, "raman_active": false, "kinetic_energy": "Al 48%, O 39%"}, {"frequency_cm-1": 477, "symmetry": "Ag", "relative_intensity": null, "raman_active": true, "kinetic_energy": "O 76%, P 22%", "motion": "bends H₂P₂O₇ groups"}, {"frequency_cm-1": 495, "symmetry": "Au", "relative_intensity": 2, "raman_active": false, "kinetic_energy": "O 75%, P 22%", "motion": "bends H₂P₂O₇ groups"}, {"frequency_cm-1": 513, "symmetry": "Ag", "relative_intensity": null, "raman_active": true, "kinetic_energy": "O 77%, P 21%", "motion": "bends H₂P₂O₇ groups"}, {"frequency_cm-1": 521, "symmetry": "Ag", "relative_intensity": null, "raman_active": true, "kinetic_energy": "O 79%, P 17%", "motion": "bends H₂P₂O₇ groups"}, {"frequency_cm-1": 525, "symmetry": "Au", "relative_intensity": 8, "raman_active": false, "kinetic_energy": "O 64%, P 20%", "motion": "bends H₂P₂O₇ groups"}, {"frequency_cm-1": 534, "symmetry": "Ag", "relative_intensity": null, "raman_active": true, "kinetic_energy": "O 71%, P 26%", "motion": "bends H₂P₂O₇ groups"}, {"frequency_cm-1": 547, "symmetry": "Ag", "relative_intensity": null, "raman_active": true, "kinetic_energy": "O 77%, P 22%", "motion": "bends H₂P₂O₇ groups"}, {"frequency_cm-1": 549, "symmetry": "Au", "relative_intensity": 3, "raman_active": false, "kinetic_energy": "O 74%", "motion": "bends H₂P₂O₇ groups"}, {"frequency_cm-1": 575, "symmetry": "Au", "relative_intensity": 8, "raman_active": false, "kinetic_energy": "O 64%, P 17%, Al 17%", "motion": "bends H₂P₂O₇ groups"}, {"frequency_cm-1": 614, "symmetry": "Au", "relative_intensity": 6, "raman_active": false, "kinetic_energy": "O 64%, Al 18%, P 17%", "motion": "bends H₂P₂O₇ groups"}, {"frequency_cm-1": 617, "symmetry": "Au", "relative_intensity": 2, "raman_active": false, "kinetic_energy": "O 63%, P 23%", "motion": "bends H₂P₂O₇ groups"}, {"frequency_cm-1": 618, "symmetry": "Ag", "relative_intensity": null, "raman_active": true, "kinetic_energy": "O 81%, P 18%", "motion": "bends H₂P₂O₇ groups"}, {"frequency_cm-1": 739, "symmetry": "Au", "relative_intensity": 2, "raman_active": false, "kinetic_energy": "O 48%, P 48%", "motion": "stretches P–O"}, {"frequency_cm-1": 762, "symmetry": "Ag", "relative_intensity": null, "raman_active": true, "kinetic_energy": "O 52%, P 46%", "motion": "stretches P–O"}, {"frequency_cm-1": 764, "symmetry": "Ag", "relative_intensity": null, "raman_active": true, "kinetic_energy": "H 94%", "motion": "bends H₂P₂O₇ groups"}, {"frequency_cm-1": 803, "symmetry": "Au", "relative_intensity": 7, "raman_active": false, "kinetic_energy": "H 94%", "motion": "bends H₂P₂O₇ groups"}, {"frequency_cm-1": 920, "symmetry": "Ag", "relative_intensity": null, "raman_active": true, "kinetic_energy": "H 70%, O 25%", "motion": "bends H₂P₂O₇ groups"}, {"frequency_cm-1": 922, "symmetry": "Au", "relative_intensity": 15, "raman_active": false, "kinetic_energy": "H 78%, O 17%", "motion": "bends H₂P₂O₇ groups"}, {"frequency_cm-1": 945, "symmetry": "Ag", "relative_intensity": null, "raman_active": true, "kinetic_energy": "O 57%, H 26%, P 17%", "motion": "stretches P–O antisymmetrically"}, {"frequency_cm-1": 955, "symmetry": "Au", "relative_intensity": 11, "raman_active": false, "kinetic_energy": "O 65%, P 20%, H 15%", "motion": "stretches P–O antisymmetrically"}, {"frequency_cm-1": 985, "symmetry": "Ag", "relative_intensity": null, "raman_active": true, "kinetic_energy": "O 85%", "motion": "stretches P–O"}, {"frequency_cm-1": 995, "symmetry": "Au", "relative_intensity": 13, "raman_active": false, "kinetic_energy": "O 83%", "motion": "stretches P–O"}, {"frequency_cm-1": 1016, "symmetry": "Ag", "relative_intensity": null, "raman_active": true, "kinetic_energy": "O 65%, P 32%", "motion": "stretches P–O"}, {"frequency_cm-1": 1017, "symmetry": "Au", "relative_intensity": 3, "raman_active": false, "kinetic_energy": "O 66%, P 29%", "motion": "stretches P–O"}, {"frequency_cm-1": 1075, "symmetry": "Ag", "relative_intensity": null, "raman_active": true, "kinetic_energy": "O 71%, P 26%", "motion": "stretches P–O"}, {"frequency_cm-1": 1093, "symmetry": "Au", "relative_intensity": 29, "raman_active": false, "kinetic_energy": "O 67%, P 23%", "motion": "stretches P–O"}, {"frequency_cm-1": 1107, "symmetry": "Ag", "relative_intensity": null, "raman_active": true, "kinetic_energy": "O 63%, P 28%", "motion": "stretches P–O"}, {"frequency_cm-1": 1116, "symmetry": "Au", "relative_intensity": 13, "raman_active": false, "kinetic_energy": "O 67%, P 27%", "motion": "stretches P–O"}, {"frequency_cm-1": 1157, "symmetry": "Ag", "relative_intensity": null, "raman_active": true, "kinetic_energy": "O 56%, P 38%", "motion": "stretches P–O antisymmetrically"}, {"frequency_cm-1": 1164, "symmetry": "Au", "relative_intensity": 19, "raman_active": false, "kinetic_energy": "H 39%, O 38%, P 23%", "motion": "stretches P–O antisymmetrically"}, {"frequency_cm-1": 1191, "symmetry": "Au", "relative_intensity": 16, "raman_active": false, "kinetic_energy": "O 52%, P 38%", "motion": "stretches P–O antisymmetrically"}, {"frequency_cm-1": 1216, "symmetry": "Au", "relative_intensity": 4, "raman_active": false, "kinetic_energy": "H 42%, O 31%, P 27%"}, {"frequency_cm-1": 1222, "symmetry": "Ag", "relative_intensity": null, "raman_active": true, "kinetic_energy": "H 75%", "motion": "bends H₂P₂O₇ groups"}, {"frequency_cm-1": 1242, "symmetry": "Ag", "relative_intensity": null, "raman_active": true, "kinetic_energy": "O 59%, P 38%", "motion": "stretches P–O"}, {"frequency_cm-1": 1299, "symmetry": "Au", "relative_intensity": 7, "raman_active": false, "kinetic_energy": "H 83%", "motion": "bends H₂P₂O₇ groups"}, {"frequency_cm-1": 1345, "symmetry": "Ag", "relative_intensity": null, "raman_active": true, "kinetic_energy": "H 91%", "motion": "bends H₂P₂O₇ groups"}, {"frequency_cm-1": 2701, "symmetry": "Au", "relative_intensity": 100, "raman_active": false, "kinetic_energy": "H 92%", "motion": "stretches O–H"}, {"frequency_cm-1": 2716, "symmetry": "Ag", "relative_intensity": null, "raman_active": true, "kinetic_energy": "H 92%", "motion": "stretches O–H"}, {"frequency_cm-1": 2838, "symmetry": "Ag", "relative_intensity": null, "raman_active": true, "kinetic_energy": "H 92%", "motion": "stretches O–H"}, {"frequency_cm-1": 2948, "symmetry": "Au", "relative_intensity": 87, "raman_active": false, "kinetic_energy": "H 93%", "motion": "stretches O–H"}]}, "structure": {"cell": {"a": 4.849, "b": 7.377, "c": 7.648, "alpha": 82.54, "beta": 84.25, "gamma": 74.63}, "sites": [["K", "1a", 0, 0, 0], ["Al", "1c", 0, 0.5, 0], ["H", "2i", 0.1224, 0.7878, 0.4156], ["H", "2i", 0.3093, 0.9965, 0.616], ["P", "2i", 0.3156, 0.2368, 0.3175], ["P", "2i", 0.4214, 0.6085, 0.2294], ["O", "2i", 0.1667, 0.2779, 0.1478], ["O", "2i", 0.1638, 0.1614, 0.4794], ["O", "2i", 0.2483, 0.629, 0.0709], ["O", "2i", 0.2644, 0.4111, 0.8129], ["O", "2i", 0.3054, 0.7807, 0.3364], ["O", "2i", 0.3696, 0.4319, 0.3606], ["O", "2i", 0.3817, 0.8982, 0.7174]], "relaxed_in": "r²SCAN+rVV10", "starting_structure": "a calculated one from the Materials Project"}, "ground_state": {"method": "r²SCAN+rVV10", "program": "dft", "energy_above_hull_meV_per_atom": 0, "magnetic_order": "none"}, "notes_on_the_results": {"notes": ["The second strongest line, at 2948 cm⁻¹, is 87% as strong as the strongest, so a small error could make them change places.", "The Born charges, as means over directions and each element's atoms, are 1.25 for K, 3.20 for Al, 0.89 for H, 3.44 for P and −1.55 for O. A line's dipole needn't follow from the mean Born charges, since their principal values run from 2.51 to 3.73 for Al, from 0.32 to 1.99 for H and from −2.92 to −0.82 for O.", "A proton lies in a short hydrogen bond, which harmonic vibrations describe poorly."]}, "run_times": {"this_property": ["r²SCAN+rVV10 finite-difference Γ-point phonons with their ground state (24 atoms, 40 k-points): 4.1 min on 16 vCPUs (AMD EPYC).", "r²SCAN DFPT permittivity and Born charges with their ground state (24 atoms, 40 k-points, further k-points of its own for the field's response): 21 s on 16 vCPUs (AMD EPYC).", "Together these used 71 vCPU-minutes."]}}